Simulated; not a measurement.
{"formula": "LiCa4Ag3", "space_group": "Pmm2", "property": "Bader charges", "method": {"name": "r²SCAN, with Bader's analysis of the density", "program": "our DFT code", "known_error": "In our tests on over 100 crystals, our DFT code's and VASP's mean charges of an element differed by 0.01 e in the median, and by about 0.3 e at most, in perchlorates, where our DFT code's match a calculation with all the electrons."}, "notes": ["Sites are numbered by element in the order of the structure's list, and are given only where an element's atoms differ by 0.05 e or more.", "A Bader charge is not an oxidation state: in a salt it's usually smaller, and in an alloy it also counts how the atoms share the space.", "Our own script averages the atoms' charges, and gives any maximum of the density on a bond between two like atoms of a non-metal or metalloid to those atoms.", "Electrons between the atoms, as in an electride, count as an atom's unless the density has a maximum there."], "structure": {"cell": {"a": 4.205, "b": 4.572, "c": 11.51}, "sites": [["Li", "1a", 0, 0, 0], ["Ca", "1a", 0, 0, 0.3057], ["Ca", "1b", 0, 0.5, 0.5807], ["Ca", "1c", 0.5, 0, 0.7876], ["Ca", "1d", 0.5, 0.5, 0.0866], ["Ag", "1b", 0, 0.5, 0.8699], ["Ag", "1c", 0.5, 0, 0.5137], ["Ag", "1d", 0.5, 0.5, 0.3671]], "relaxed_in": "r²SCAN", "starting_structure": "a calculated one from the Alexandria database"}, "values": {"mean_charges_e": {"Li": 0.82, "Ca": 1.28, "Ag": -1.88}, "charges_of_unlike_sites_e": {"Ca1": 1.3, "Ca2": 1.34, "Ca3": 1.31, "Ca4": 1.18, "Ag1": -2.82, "Ag2": -1.4, "Ag3": -1.41}, "mean_basin_volumes_Å3": {"Li": 4.3, "Ca": 18.0, "Ag": 46.3}, "electrons_outside_the_atoms_per_formula_unit": 0.31}, "ground_state": {"method": "r²SCAN", "program": "our DFT code", "energy_above_hull_meV_per_atom": 21, "magnetic_order": "none"}, "notes_on_the_results": {"notes": ["The density has maxima away from the nuclei, whose 0.31 electrons per formula unit belong to no atom.", "The basins leave out 3% of the cell, where the density is under 0.001 electrons per bohr³ or belongs to no atom."]}, "run_times": {"this_property": ["Our DFT code, r²SCAN single point with Bader charges (8 atoms, 384 k-points): 48 s on 4 vCPUs (Intel Xeon)."]}}